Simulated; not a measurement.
{"formula": "Fr3Os2O8", "space_group": "R-3m", "property": "band gap", "method": {"name": "HSE06, without phonons or spin–orbit coupling", "program": "dft", "known_error": "In our one test on a magnet of a 4d or 5d metal HSE06's gap was about 2 eV wider than the measured one, and in 44 magnetic insulators of 3d metals it missed by 0.7 eV on average."}, "notes": ["The least direct gap is taken within one spin.", "HSE06's band edges were sought on its k-mesh, at points where the ground state's bands lie at or near their edges, and where its own levels pointed to a narrower gap. So a place that symmetry doesn't fix is usually taken from those bands, and is only rough.", "HSE06 with spin–orbit coupling isn't set up here for magnets.", "Spin–orbit coupling, which is left out, may change this gap.", "An atomic sphere holds only a third to three quarters of a 4d or 5d ion's spin.", "Coordinates of k are in the reciprocal axes of the conventional cell.", "The remaining notes are on the crystal's structure and ground state.", "Nearly all the compounds of Fr from which the hull is built are copies of like elements' compounds, so a missing competing phase is likelier than usual.", "Without a U, r²SCAN can turn an insulating oxide or halide with moments into a metal.", "The magnetic orders were compared without spin–orbit coupling, which is strong on Os, and can change which is lowest.", "r²SCAN can give a metal moments that are too large, or that the real one lacks, and can choose the wrong order."], "caution": "Some of these results are doubtful; see the notes after them.", "structure": {"cell": {"a": 6.545, "c": 23.819}, "sites": [["Fr", "3a", 0, 0, 0], ["Fr", "6c", 0, 0, 0.2025], ["Os", "6c", 0, 0, 0.4074], ["O", "6c", 0, 0, 0.3335], ["O", "18h", 0.1467, 0.8533, 0.5672]], "relaxed_in": "r²SCAN", "starting_structure": "a guess, made by putting other elements into another crystal's structure, with its cell estimated from like compounds, by learned potentials and a fit to DFT's volumes"}, "values": {"band_gap_eV": 0.06, "gap_type": "indirect", "valence_top_at": "near k = (0.2, 0.2, 0)", "conduction_bottom_at": "zone-boundary point k = (0, 0.5, 1)", "least_direct_gap_eV": 0.17, "least_direct_gap_at": "zone-boundary point k = (0, 0.5, 1)", "band_gap_with_spin_orbit_eV": null, "sizes_of_the_largest_moments_within_atomic_spheres_μB": {"Os": 0.52, "O": 0.14}}, "ground_state": {"method": "r²SCAN", "program": "dft", "energy_above_hull_meV_per_atom": 0, "band_gap_eV": 0.0, "band_gap_with_spin_orbit_eV": 0.0, "magnetic_order": "ferromagnetic", "kind_of_order_is_decided_in_this_method": false}, "notes_on_the_results": {"notes": ["Both edges belong to the majority spin.", "HSE06 can hold up moments and open a false gap in a compound of a 4d or 5d metal that is really a metal, as many ruthenates and molybdates are.", "The remaining notes are on the crystal's structure and ground state.", "The magnetic order is undecided, since the lowest states are too close to rank with confidence.", "A distortion to a lower symmetry strains the crystal by up to 0.2% and shifts atoms by up to 0.09 Å, which is averaged out in the structure that is given."]}, "run_times": {"this_property": ["HSE06 single point with band energies, 3 runs (13 atoms, 48 k-points, spin-polarised): from 28 s (bands at 5 k-points) to 55 s (bands at 6 k-points) on 32 vCPUs (Intel Xeon), summing to 2.2 min.", "PBEsol+U single point, 4 runs (13 atoms, 15 k-points, spin-polarised): 16 to 36 s each on 4 vCPUs (Intel Xeon), summing to 90 s.", "PBEsol+U search for the lowest filling of the orbitals (13 atoms, 15 k-points, spin-polarised, light settings): 3.9 min on 4 vCPUs (Intel Xeon).", "Together these used 91 vCPU-minutes."]}}